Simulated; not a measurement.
{"fragment": "H2", "formula": "H2", "covered_by": "Si*, 18 in the cell, or 16.2 a nm²", "face": "Mo(321)", "about": "Part of a network of reactions for the thermal atomic layer deposition of Mo on itself. The slab was cut from the crystal at rev-vdW-DF2's lattice (a = 3.149 Å), and is 8.2 Å thick, with its lowest 45% of atoms held. It has narrow (110) terraces, between close-packed steps. In rev-vdW-DF2's tests of this slab with Cl, CO and an adatom, a finer k-mesh than the energies' moved an energy of adsorption by up to 0.02 eV (0.9%), a wider cell (where the site was the same) by 0.010 eV (0.5%), and more held layers by 0.007 eV (0.4%), where the percentages are of those energies' mean size.", "method": "Plane-wave PAW DFT in our DFT code. rev-vdW-DF2 made the structures and vibrations, from starts that learned potentials proposed, and r²SCAN+rVV10, optB88-vdW and RPBE are single points on those structures. optB88-vdW is close kin to rev-vdW-DF2, so their agreement shows little. RPBE has no dispersion, so it binds large fragments too weakly, to the slab and to each other. A star marks what is adsorbed. Energies are electronic, with no zero-point energy unless they say so. PET-MAD ran with D3 dispersion. The slab is Mo66, with its lowest 30 atoms held, in a cell of 1.11 nm² by 27.5 Å, with a dipole correction. Its k-mesh is 2×2 shifted for structures and 3×3 for energies, which are extrapolated from a Gaussian smearing of 0.2 eV. Each energy had a search for lower electronic states. rev-vdW-DF2's also tested for a magnet, and the other methods have spin only where it found one. In a bond or a structure the slab's atoms are marked (s) and the layer's (l), and z is from the slab's highest atom under the layer alone. Atoms count as bonded within 1.22 times the sum of their covalent radii plus 0.1 Å, and hollows of different stacking aren't told apart. Wavenumbers are with the slab held still, so by the reduced mass the stretch of a bond to one of its atoms is too low, by up to about half where that atom is much the lighter. The layer is held still too, so the stretch of a heavy atom's bond to one of its light atoms can be several times too low. The layer serves as the surface. Its atoms stay near their places in the lowest arrangement found in which all touch the slab, and none of the slab's moves by over about 1.8 Å. Each energy is taken against that layer alone. Whatever the equation names is added to the whole layer. Whether such a layer would form, or last at a process's temperature, isn't tested here.", "the_layer_alone_in_rev-vdW-DF2": {"copies_by_their_bonds": {"Si to 3 Mo": 5, "Si to 2 Mo": 4, "Si to 6 Mo": 4, "Si to 1 Mo": 2, "Si to 4 Mo": 2, "Si to 5 Mo": 1}, "contacts_of_bonding_length_between_copies": {"Si–Si": 29}}, "known_errors": ["Against 9 binding energies of H, O and small molecules on Ru, Rh and Ir, derived from measurements, the mean absolute error was 0.33 eV (29% of the mean size) in rev-vdW-DF2, 0.49 (43%) in r²SCAN+rVV10, 0.33 (29%) in optB88-vdW and 0.29 (25%) in RPBE. In rev-vdW-DF2, all of them were too strong. RPBE's error is mostly that of NH₃ and two alkanes, which it binds too weakly or not at all. In rev-vdW-DF2, 7 differences between them of over 0.2 eV (0.61 on average) were 25% off, and 100% had the right sign. So rev-vdW-DF2 missed our pass mark (0.2 eV and 25%, with differences under 50% off and 85% right in sign). Trends between faces are barely tested. No measured case had a halogen, a precursor or a large ligand, or was on Mo or a compound.", "That check is of clean faces. Among spectators only two values were checked, water's binding among O on Ru and CO's barrier to burning among O on Rh (with 0.44 of a layer, against the measured 0.5), and the mean absolute error was 0.18 eV (20% of the mean size) in rev-vdW-DF2, 0.33 (37%) in r²SCAN+rVV10, 0.18 (21%) in optB88-vdW and 0.27 (30%) in RPBE. These are too few for a pass.", "A lower arrangement may exist. A fragment that is no step's reactant has seldom had such a start.", "Of 161 random states and tops on covered faces, a search twice as long from another seed found one lower by over 0.1 eV for 29 (18%), by 1.12 eV at most, and only a higher one for 25. It found one for 1 of the 2 that had none.", "In 14 random cases with no spin in the narrower cells, VASP's r²SCAN+rVV10 gave the saddles' heights over their two ends within 0.008 eV of this program's on average (1.0% of their mean size), and 0.04 eV at worst."], "search": "The learned potential PET-MAD relaxed 40 starts, and then 16 changes to the lowest. The starts brought the free molecule down onto the layer, so a lower form may lie behind a barrier. Another learned potential relaxed the lowest again, with more starts. DFT relaxed 5 of the proposed structures.", "reaction": "H2(g) → H2*", "its_energy_eV": {"covered": {"rev-vdW-DF2": -0.07, "r²SCAN+rVV10": -0.07, "optB88-vdW": -0.09, "RPBE": 0.04, "range": "0.13 eV, of values near zero (0.02 eV without RPBE)", "signs": "differ, but only by RPBE's"}, "clean": {"rev-vdW-DF2": -0.44, "r²SCAN+rVV10": -0.57, "optB88-vdW": -0.41, "RPBE": -0.27}}, "rise_from_the_clean_face_eV": {"rev-vdW-DF2": 0.37, "r²SCAN+rVV10": 0.5, "optB88-vdW": 0.32, "RPBE": 0.31, "range": "0.19 eV, 51% of their mean size (0.18 eV without RPBE)", "signs": "agree"}, "in_rev-vdW-DF2": {"bonded": "no bond to the slab", "bonded_on_the_clean_face": "H to 1 Mo (×2)", "bonds_to_the_slab_Å": "none, and the nearest contact is 3.27 Å", "own_bonds_Å": {"H1–H2": 0.75}, "bader_charge_e": -0.02, "bader_charges_e": {"H1": -0.01, "H2": -0.01}, "work_function_eV": {"the_layer_alone": 4.81, "with_it": 4.81}, "wavenumbers_cm-1": "39 103 124 151 176 4241", "structure_Å": "H1 0.00 0.00 4.00; H2 -0.62 0.38 4.19"}, "notes": ["H2* is bound differently on the clean face (H to 1 Mo (×2)), so the two faces' values are of unlike states."], "doubts": ["Some of these results are doubtful; see the notes after them."], "notes_on_the_results": {"doubts": ["On PET-MAD 8 of 40 starts of H2* on the clean face broke up, so it may split as it lands. Its state is only the lowest that stayed whole."]}, "run_times": ["a search for a fragment's layers with the learned potential PET-MAD (92 atoms): 1,812 s on 16 vCPUs (AMD EPYC).", "anneals by molecular dynamics, and relaxations with a learned potential, and not DFT (84 atoms): 105 s on one shared H100.", "relaxations with a learned potential, and not DFT, 2 runs (84 to 86 atoms): 1 to 4 s each on one shared H100.", "rev-vdW-DF2 relaxation of a slab in our DFT code, 9 runs (84 to 86 atoms): 107 to 1,746 s each on 16 vCPUs (AMD EPYC, Intel Xeon).", "rev-vdW-DF2 single point on a slab in our DFT code, with a search for lower electronic states, 4 runs (84 to 86 atoms): 30 to 689 s each on 16 vCPUs (AMD EPYC, Intel Xeon).", "a search for a fragment's poses with the learned potential PET-MAD (86 atoms): 168 s on 16 vCPUs (AMD EPYC).", "r²SCAN+rVV10 single point on a slab in our DFT code, with a search for lower electronic states, 2 runs (84 to 86 atoms): 167 to 273 s each on 16 vCPUs (AMD EPYC).", "optB88-vdW single point on a slab in our DFT code, with a search for lower electronic states, 2 runs (84 to 86 atoms): 86 to 183 s each on 16 vCPUs (AMD EPYC, Intel Xeon).", "RPBE single point on a slab in our DFT code, with a search for lower electronic states, 2 runs (84 to 86 atoms): 106 to 108 s each on 16 vCPUs (Intel Xeon).", "rev-vdW-DF2 force constants of an adsorbate by finite differences in our DFT code (86 atoms): 349 s on 16 vCPUs (Intel Xeon)."]}